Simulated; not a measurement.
{"step": "MoO(OH)Cl2* → MoO2Cl2* + H*", "face": "Mo(321)", "about": "Part of a network of reactions for the thermal atomic layer deposition of Mo on itself. The slab was cut from the crystal at rev-vdW-DF2's lattice (a = 3.149 Å), and is 8.2 Å thick, with its lowest 45% of atoms held. It has narrow (110) terraces, between close-packed steps. In rev-vdW-DF2's tests of this slab with Cl, CO and an adatom, a finer k-mesh than the energies' moved an energy of adsorption by up to 0.02 eV (0.9%), a wider cell (where the site was the same) by 0.010 eV (0.5%), and more held layers by 0.007 eV (0.4%), where the percentages are of those energies' mean size.", "method": "Plane-wave PAW DFT in our DFT code. rev-vdW-DF2 made the structures and vibrations, from starts that learned potentials proposed, and r²SCAN+rVV10, optB88-vdW and RPBE are single points on those structures. optB88-vdW is close kin to rev-vdW-DF2, so their agreement shows little, and RPBE has no dispersion, so it binds large fragments too weakly. A star marks what is adsorbed. Each fragment is alone in its cell on a clean face, where a film that grows is crowded and rough. Energies are electronic, with no zero-point energy unless they say so. The slab is Mo66, with its lowest 30 atoms held, in a cell of 1.11 nm² by 22.5 Å, with a dipole correction. Its k-mesh is 2×2 shifted for structures and 3×3 for energies, which are extrapolated from a Gaussian smearing of 0.2 eV. Each energy had a search for lower electronic states. rev-vdW-DF2's also tested for a magnet, and the other methods have spin only where it found one. Wavenumbers are with the slab held still, so by the reduced mass the stretch of a bond to one of its atoms is too low, by up to about half where that atom is much the lighter. Reactants and products are each at their lowest found, and apart, from runs that aren't among those timed here. For a metal complex that any cycle doses, a whole silane, H2, O2, O3 and N2O, that is only among the forms in which it lands from the gas. Atoms count as bonded within 1.22 times the sum of their covalent radii plus 0.1 Å, and hollows of different stacking aren't told apart.", "search": "The learned potential PET-MAD began 18 scans and 40 guesses with the bonds half made, and refined the lowest, which it also tried at 24 other places. Another learned potential climbed from 32 copies of the lowest tops. DFT tried 4 of the lowest paths, and a lower one may exist. Moves between sites and conformers are taken to be faster than the step. One calculator jumped between all these structures, which is the likely cause of any warning on its trajectory's energy.", "known_errors": ["Against 15 barriers of small molecules on Ru, Rh, Ir and NiAl, derived from measurements (three are those of functionals that match molecular beams, one of them RPBE), the mean absolute error was 0.41 eV (46% of the mean size) in rev-vdW-DF2, 0.50 (55%) in r²SCAN+rVV10, 0.35 (39%) in optB88-vdW and 0.16 (18%) in RPBE. On average rev-vdW-DF2 put the 7 from the gas 0.56 eV (77%) too low, the 5 splittings on the surface 0.29 eV (31%) too low and the 3 recombinations 0.28 eV (22%) too high. In rev-vdW-DF2, 29 differences between them of over 0.2 eV (0.87 on average) were 58% off, and 86% had the right sign. So rev-vdW-DF2 missed our pass mark (0.2 eV and 25%, with differences under 50% off and 85% right in sign). RPBE met it. Trends between faces are barely tested. No measured case had a halogen, a precursor or a large ligand, or was on Mo or a silicide.", "In all 26 whole reactions that were checked against tabulated enthalpies (of metal halides, carbonyls and RuO₄), all four methods put the way from the gaseous precursor to the film too far uphill, by a mean 1.6 to 1.9 eV a molecule (47% to 57% of the mean size). Their spread doesn't show this error, and how it's shared among the steps is unknown.", "A random 162 steps were searched again on PET-MAD alone, about three times as hard and from another seed. In rev-vdW-DF2 its top was over 0.1 eV lower (about 14% of a typical barrier) in 24, and that much higher in 11. Only 10 of the lower ones were converged saddles that lead to the products, and those were at most 0.5 eV lower.", "As a test of the program alone, VASP made r²SCAN+rVV10 single points on the same structures for 1099 steps of smaller fragments without spin. Its barriers differed from our DFT code's by a mean 0.004 eV (0.6% of their mean size), and by at most 0.03."], "outcome": "The top is a saddle that was converged on DFT's forces, with a negative curvature along its mode. DFT relaxations from its two sides gave the structures before and after it. Those could stop at 0.05 eV/Å, so either may be a shelf and no true minimum.", "top_above_the_reactants_eV": {"rev-vdW-DF2": 0.76, "r²SCAN+rVV10": 0.84, "optB88-vdW": 0.82, "RPBE": 0.89, "range": "0.13 eV, 16% of their mean size (0.08 eV without RPBE)"}, "reaction_energy_eV": {"rev-vdW-DF2": -0.85, "r²SCAN+rVV10": -0.88, "optB88-vdW": -0.87, "RPBE": -0.79, "range": "0.09 eV, 11% of their mean size (0.03 eV without RPBE)", "signs": "agree"}, "rates": {"about": "By transition-state theory, at kT/h over the highest in free energy of the top and the two sides, with no tunnelling, diffusion or count of equivalent paths. Where two fragments meet, a constant is per site, and is to be multiplied by both coverages. The adsorbate's atoms vibrate harmonically on a rigid slab, with imaginary modes and those under 50 cm⁻¹ raised to that, which understates the entropy of what is loosely bound.", "°C": [200, 300, 400], "forward": {"rev-vdW-DF2_zero_point_change_to_the_top_eV": -0.18, "rev-vdW-DF2_prefactor_over_the_top_at_300_°C_per_s": "3.7e+12", "log10_rate_constant_per_s": {"rev-vdW-DF2": [6.3, 7.4, 8.2], "r²SCAN+rVV10": [5.4, 6.7, 7.6], "optB88-vdW": [5.6, 6.9, 7.8], "RPBE": [4.9, 6.3, 7.3], "range": [1.4, 1.1, 0.9], "range_without_RPBE": [0.9, 0.7, 0.6]}}, "backward": {"rev-vdW-DF2_zero_point_change_to_the_top_eV": -0.07, "rev-vdW-DF2_prefactor_over_the_top_at_300_°C_per_s": "1.1e+13", "log10_rate_constant_per_s": {"rev-vdW-DF2": [-3.4, -0.5, 1.6], "r²SCAN+rVV10": [-4.6, -1.5, 0.7], "optB88-vdW": [-4.4, -1.3, 0.9], "RPBE": [-4.2, -1.1, 1.0], "range": [1.2, 1.0, 0.9], "range_without_RPBE": [1.2, 1.0, 0.9]}}}, "in_rev-vdW-DF2": {"apart": {"MoO(OH)Cl2*": "Mo to 6 Mo; Cl to 2 Mo (×2); O to 1 Mo; O to 2 Mo", "MoO2Cl2*": "Mo to 6 Mo; Cl to 1 Mo; Cl to 2 Mo; O to 2 Mo (×2)", "H*": "H to 2 Mo"}, "along_the_path": {"before": {"eV_against_the_top_on_the_structures_mesh": -0.45, "parting_O4–H5_Å": 0.99, "bonded": "Mo to 6 Mo; Cl to 2 Mo; Cl to 1 Mo; O to 1 Mo; O to 2 Mo"}, "top": {"eV_against_the_top_on_the_structures_mesh": 0.0, "parting_O4–H5_Å": 1.29, "bonded": "Mo to 6 Mo; Cl to 2 Mo; Cl to 1 Mo; O to 2 Mo (×2); H to 1 Mo"}, "after": {"eV_against_the_top_on_the_structures_mesh": -1.51, "parting_O4–H5_Å": 3.73, "bonded": "Mo to 6 Mo; Cl to 2 Mo; Cl to 1 Mo; O to 2 Mo (×2); H to 3 Mo"}}, "at_the_top": {"bonds_to_the_slab_Å": {"Mo1–Mo(s)": [2.61, 2.71, 2.77, 2.96, 3.27, 3.32], "Cl2–Mo(s)": [2.5, 2.75], "Cl3–Mo(s)": [2.53], "O4–Mo(s)": [2.17, 2.25], "H5–Mo(s)": [2.06], "O6–Mo(s)": [1.97, 2.11]}, "own_bonds_Å": {"Mo1–Cl2": 2.55, "Mo1–Cl3": 2.45, "Mo1–O4": 2.11, "Mo1–O6": 2.07}, "bader_charge_e": -2.16, "bader_charges_e": {"Mo1": 1.0, "Cl2": -0.59, "Cl3": -0.59, "O4": -1.06, "H5": 0.14, "O6": -1.05}, "work_function_eV": {"clean": 4.45, "with_it": 4.63}, "d_band_centre_of_the_bonded_atoms_when_clean_eV": -0.19, "largest_move_of_a_slab_atom_Å": 0.18, "wavenumbers_cm-1": "1393i 70 101 116 133 170 174 191 229 249 277 291 344 428 443 518 730 1095", "structure_Å": "Mo1 0.00 0.00 0.97; Cl2 2.48 0.27 1.51; Cl3 -0.65 2.21 1.81; O4 0.61 -2.01 1.19; H5 1.64 -2.10 0.43; O6 -1.86 -0.72 1.53; Mo(s) -1.20 0.54 -1.47; Mo(s) 0.80 -1.31 -1.56; Mo(s) -0.22 2.93 -0.57; Mo(s) 1.77 1.13 -0.73; Mo(s) -1.24 -2.11 0.07; Mo(s) -3.16 -0.19 0.15; Mo(s) 3.78 -0.78 -0.67; Mo(s) 0.78 -3.94 0.05"}}, "run_times": ["a search for a fragment's poses with the learned potential PET-MAD (72 atoms): 823 s on 16 vCPUs (AMD EPYC).", "a search for a step's saddles with the learned potential PET-MAD (72 atoms): 554 s on 16 vCPUs (AMD EPYC).", "rev-vdW-DF2 search for a saddle and its ends in our DFT code, with the learned potential PET-MAD choosing the steps, 2 runs (72 atoms): 878 to 1,689 s each on 16 vCPUs (AMD EPYC).", "rev-vdW-DF2 relaxation of a slab in our DFT code (66 atoms): 29 s on 16 vCPUs (AMD EPYC).", "rev-vdW-DF2 single point on a slab in our DFT code, with a search for lower electronic states, 3 runs (66 to 72 atoms): 15 to 480 s each on 16 vCPUs (AMD EPYC).", "r²SCAN+rVV10 single point on a slab in our DFT code, with a search for lower electronic states, 2 runs (66 to 72 atoms): 109 to 208 s each on 16 vCPUs (AMD EPYC).", "optB88-vdW single point on a slab in our DFT code, with a search for lower electronic states, 2 runs (66 to 72 atoms): 31 to 71 s each on 16 vCPUs (AMD EPYC).", "RPBE single point on a slab in our DFT code, with a search for lower electronic states, 2 runs (66 to 72 atoms): 29 to 60 s each on 16 vCPUs (AMD EPYC).", "searches for saddles and their ends with a learned potential, and not DFT (72 atoms): 26 s on one shared H100.", "rev-vdW-DF2 force constants of an adsorbate by finite differences in our DFT code (72 atoms): 603 s on 16 vCPUs (AMD EPYC)."]}